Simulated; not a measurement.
{"series": "Ru(cymene)(chd)* → Ru(chd)* + cymene* (cymene is p-cymene, C10H14) (chd is 1,3-cyclohexadiene, C6H8) on Ru(0001)", "what_changes": "the layer that covers the face", "about": "These values are gathered from the members' own records, and the series may have further members that aren't given here. A pair of members is compared in the methods that have both. The methods disagree on it if two put it in opposite orders, each by more than any stated margin, and it's otherwise too close to tell if one is within that margin. Signs are counted likewise. A percentage is null where the mean size is within the margin. Agreement between methods doesn't show that they're right.", "quantities": [{"quantity": "the top above the free molecule, in eV", "methods_and_checks": ["Plane-wave PAW DFT. rev-vdW-DF2 made the structures and vibrations, from starts that learned potentials proposed, and r²SCAN+rVV10, optB88-vdW and RPBE are single points on those structures. optB88-vdW is close kin to rev-vdW-DF2, so their agreement shows little. RPBE has no dispersion, so it binds large fragments too weakly, to the slab and to each other. A star marks what is adsorbed. Energies are electronic, with no zero-point energy unless they say so. PET-MAD ran with D3 dispersion. A covered cell keeps its whole layer, and no barrier to getting through that is counted. Against 15 barriers of small molecules on Ru, Rh, Ir and NiAl, derived from measurements (three are those of functionals that match molecular beams, one of them RPBE), the mean absolute error was 0.41 eV (46% of the mean size) in rev-vdW-DF2, 0.50 (55%) in r²SCAN+rVV10, 0.35 (39%) in optB88-vdW and 0.16 (18%) in RPBE. On average rev-vdW-DF2 put the 7 from the gas 0.56 eV (77%) too low, the 5 splittings on the surface 0.29 eV (31%) too low and the 3 recombinations 0.28 eV (22%) too high. In rev-vdW-DF2, 29 differences between them of over 0.2 eV (0.87 on average) were 58% off, and 86% had the right sign. So rev-vdW-DF2 missed our pass mark (0.2 eV and 25%, with differences under 50% off and 85% right in sign). RPBE met it. Trends between faces are barely tested. No measured case had a halogen, a precursor or a large ligand, or was on Mo or a silicide. That check is of clean faces. Among spectators only two values were checked, water's binding among O on Ru and CO's barrier to burning among O on Rh (with 0.44 of a layer, against the measured 0.5), and the mean absolute error was 0.18 eV (20% of the mean size) in rev-vdW-DF2, 0.33 (37%) in r²SCAN+rVV10, 0.18 (21%) in optB88-vdW and 0.27 (30%) in RPBE. These are too few for a pass."], "members": [{"member": "cymene*, 1 in the cell, or 0.6 a nm² (cymene is p-cymene, C10H14)", "note": "Its own record lists doubts.", "rev-vdW-DF2": -0.54, "r²SCAN+rVV10": -0.95, "optB88-vdW": -0.58, "RPBE": 2.42}, {"member": "NH*, 6 in the cell, or 3.8 a nm²", "note": "The saddle's mode hardly changes the reacting Ru–C distance, so it's mainly another motion, such as a turn, a slide or an approach to the slab. Its own record lists doubts.", "rev-vdW-DF2": -0.04, "r²SCAN+rVV10": -0.4, "optB88-vdW": -0.05, "RPBE": 2.92}, {"member": "H*, 8 in the cell, or 5.0 a nm²", "note": "The reactants are still whole on both sides of this saddle, so it only changes how they're bound. Its own record lists doubts.", "rev-vdW-DF2": -0.67, "r²SCAN+rVV10": -1.13, "optB88-vdW": -0.68, "RPBE": 2.2}, {"member": "O*, 8 in the cell, or 5.0 a nm²", "note": "Its own record lists doubts.", "rev-vdW-DF2": -0.51, "r²SCAN+rVV10": -1.05, "optB88-vdW": -0.5, "RPBE": 2.52}], "agreement": {"margin": 0.05, "all methods but RPBE": {"on_each_member's_sign": {"agree": 3, "disagree": 0, "too_close_to_tell": 1}, "on_each_pair's_order": {"agree": 5, "disagree": 1}}, "all methods": {"on_each_member's_sign": {"agree": 0, "disagree": 4}, "on_each_pair's_order": {"agree": 5, "disagree": 1}}, "r²SCAN+rVV10 against rev-vdW-DF2": {"on_each_member's_sign": {"agree": 3, "disagree": 0, "too_close_to_tell": 1}, "on_each_pair's_order": {"agree": 5, "disagree": 0, "too_close_to_tell": 1}, "mean_difference": -0.442, "mean_absolute_difference_as_percent_of_the_mean_size": 100.6, "mean_absolute_difference_in_changes_between_members_as_percent_of_their_mean_size": 30.7}, "optB88-vdW against rev-vdW-DF2": {"on_each_member's_sign": {"agree": 3, "disagree": 0, "too_close_to_tell": 1}, "on_each_pair's_order": {"agree": 5, "disagree": 0, "too_close_to_tell": 1}, "mean_difference": -0.0125, "mean_absolute_difference_as_percent_of_the_mean_size": 4.0, "mean_absolute_difference_in_changes_between_members_as_percent_of_their_mean_size": 7.8}, "RPBE against rev-vdW-DF2": {"on_each_member's_sign": {"agree": 0, "disagree": 3, "too_close_to_tell": 1}, "on_each_pair's_order": {"agree": 5, "disagree": 0, "too_close_to_tell": 1}, "mean_difference": 2.96, "mean_absolute_difference_as_percent_of_the_mean_size": 671.6, "mean_absolute_difference_in_changes_between_members_as_percent_of_their_mean_size": 25.0}}}]}